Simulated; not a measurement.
{"formula": "Lu3ScO6", "space_group": "R-3", "property": "point defect", "of": {"defect": "Cr on Sc's site", "site": ["Sc", "3a", 0, 0, 0]}, "method": {"name": "r²SCAN supercell at one k-point, searched from several starting structures in PBEsol, corrected for its size, and set against HSE06's band edges", "program": "VASP 6.6.1, with our DFT code for the band edges and the permittivity, and pydefect 0.10.1 for the correction", "known_error": "Twenty-nine levels of Ti to Cu, nearly all in tetrahedral semiconductors, were 0.2 eV from measured ones on average, but both in gaps of over 3.5 eV were 0.8 too high; formation energies were 0.5 eV off for Schottky and Frenkel pairs, nearly all in halides, and a like calculation of neutral oxygen vacancies was 0.8 eV off."}, "notes": ["The remaining notes are on the crystal's structure and ground state.", "The gap in r²SCAN is typically 20 to 30% too narrow, by our tests."], "caution": "Some of these results are doubtful; see the notes after them.", "values": {"host_band_gap_eV": 5.95, "stable_charges": [3, 2, 1, 0, -1], "transition_levels": [{"charges": "+3/+2", "above_valence_band_eV": 0.22, "below_conduction_band_eV": 5.73}, {"charges": "+2/+1", "above_valence_band_eV": 0.91, "below_conduction_band_eV": 5.04}, {"charges": "+1/0", "above_valence_band_eV": 1.94, "below_conduction_band_eV": 4.02}, {"charges": "0/-1", "above_valence_band_eV": 5.62, "below_conduction_band_eV": 0.33}], "formation_energy_with_fermi_level_at_valence_band_top_eV": {"+3": -3.29, "+2": -3.07, "+1": -2.16, "0": -0.22, "-1": 5.4}, "formation_energy_with_fermi_level_in_mid_gap_eV": -0.22, "growth_for_these_energies": {"favours_the_defect": "most", "chemical_potentials_from_elements_at_0_K_eV": {"Cr": 0.0, "Sc": -3.4}, "in_equilibrium_with": ["solid Lu₂O₃ from the Materials Project", "solid LuCrO₃ from the Materials Project"]}, "unpaired_electrons": {"+3": 0, "+2": 1, "+1": 2, "0": 3, "-1": 4}, "capture_of_a_carrier": {"charge_before": 1, "captures": "electron", "zero_phonon_line_eV": 4.02, "relaxation_energy_eV": 0.83, "mean_phonon_energy_meV": 77, "huang_rhys_factor": 10.8, "classical_barrier_to_nonradiative_capture_eV": 3.08, "emission_peak_if_radiative_eV": 3.19, "emission_width_at_300_K_eV": 0.62}}, "structure": {"cell": {"a": 9.266, "c": 10.786}, "sites": [["Lu", "18f", 0.0411, 0.2666, 0.2062], ["Sc", "3a", 0, 0, 0], ["Sc", "3b", 0, 0, 0.5], ["O", "18f", 0.0258, 0.2112, 0.4024], ["O", "18f", 0.0279, 0.1865, 0.8771]], "relaxed_in": "r²SCAN", "starting_structure": "a guess, made by putting other elements into another crystal's structure, and relaxing or resizing it with learned potentials"}, "ground_state": {"method": "r²SCAN", "program": "our DFT code", "energy_above_hull_meV_per_atom": 0, "magnetic_order": "none"}, "notes_on_the_results": {"notes": ["Its formation energy is below zero at every Fermi level, so either the crystal takes up this defect in bulk, or a competing phase that would limit it isn't listed.", "Charges from +3 to −1 were calculated, in a supercell of 80 atoms whose images lie 10.8 Å apart. There, at one mean-value k-point, away from Γ, VASP relaxed 32 defect structures with PBEsol, and then, with r²SCAN, the best at each charge that the defect held. A relaxation stops, often at its first step in the second functional, once it is predicted to gain under 4 meV more in the first or 8 meV in the second, and that gain is counted. One that runs out of steps may have up to 50 meV left. The size correction (after Kumagai and Oba) uses a static permittivity of 11.4 to 13.1 by axis. Of two sites it is on the one that is lowest at a charge of +3, by 0.78 eV in PBEsol. Its other charges were started only there, and on another site its levels may differ.", "Aligned by the mean electrostatic potential, HSE06's valence-band top lies 0.88 eV below r²SCAN's, and its conduction-band bottom 0.29 eV above r²SCAN's, whose gap is 4.78 eV with the supercell's settings. Unless it is said below, a deep level stays put while those edges move, so its depth changes by that edge's shift.", "At a charge of +3, it has 6 O at 1.85 Å, where Sc had 6 O at 2.09 Å. At a charge of +2, with one unpaired electron and 86% of the atoms' spin on one Cr, it has 6 O at 1.87 to 1.91 Å, where Sc had 6 O at 2.09 Å. At a charge of +1, with two unpaired electrons and 93% of the atoms' spin on one Cr, it has 6 O at 1.91 to 1.97 Å, where Sc had 6 O at 2.09 Å. At a charge of 0, with three unpaired electrons and 97% of the atoms' spin on one Cr, it has 6 O at 2.01 Å, where Sc had 6 O at 2.09 Å. At a charge of −1, with four unpaired electrons and 95% of the atoms' spin on one Cr, it has 6 O at 2.06 to 2.25 Å, where Sc had 6 O at 2.09 Å.", "At a charge of +1 the defect can capture an electron from the conduction-band bottom, which frees 4.02 eV. The atoms then move, by 1.2 amu^½ Å in mass-weighted distance, and give 0.83 eV to phonons, so the emission peaks at 3.19 eV. Of that relaxation, 0.34 eV is the correction for the cell's size, mostly for the ions' polarisation beyond it. The motion and its forces are only those within the cell. By the forces that set off that motion, the phonons' mean energy is 77 meV, and so the Huang–Rhys factor is 11. That makes the band 0.59 eV wide at half its height in the cold, and 0.62 eV at 300 K. The two states' parabolas cross 3.1 eV up, which is the classical barrier to capture without light. Any error in HSE06's gap passes into these energies. Stiff modes rule the phonons' mean energy, so the Huang–Rhys factor is a lower bound. This isn't the light of a transition within Cr's own d or f shells, which wasn't calculated. The electron is taken from its band's edge, though by this method it first traps itself in this crystal, by 0.33 eV, which would lower the zero-phonon line by as much. In our tests in GaN, this method's emission peaks were 0.15 to 0.9 eV too low.", "At a charge of +1 and −1 at least one starting structure didn't settle, or rearranged the whole cell, and is left out. Where Cr has a partly filled d or f shell, its levels are less sure, since r²SCAN misplaces such a shell. That near the valence-band top, and at so high a charge, (+3/+2) may not lie in the gap at all, given the error of the correction for the cell's size.", "O₂ is taken as no richer than at 1000 K and 1 bar, and all else is at 0 K. With the Fermi level less than 2.16 eV above the valence-band top, or less than 0.55 eV below the conduction-band bottom, its energy is below zero, so it would form until it had pushed the Fermi level back.", "The level (+3/+2) lies inside r²SCAN's own valence band, and would leave the gap if it moved with that edge to HSE06's. By this method, the last electron at a charge of −1 is bound hardly more deeply, if at all, than one that traps itself in the perfect crystal, which gains 0.33 eV with its self-interaction avoided. So it may belong or pass to the host, and that charge may not be stable. Only the nearest neighbours are listed, so longer bonds may be left out. HSE06 often makes so wide a gap too narrow, by a few tenths of an eV or, in the widest, by over 2 eV, so levels may lie further from one edge or both than is given, and one just inside the true gap may be missed. The edges' error also passes into the formation energies of charged states, and of those with a shallow or localised carrier."]}, "run_times": {"this_property": ["Our DFT code, r²SCAN single point (20 atoms, 54 k-points): 12 s on 4 vCPUs (AMD EPYC).", "Our DFT code, HSE06 single point (20 atoms, 3×3×3 k-mesh): 44 s on 16 vCPUs (AMD EPYC).", "Our DFT code, r²SCAN single point with band energies (20 atoms, 81 k-points, bands at 4 k-points): 15 s on 4 vCPUs (AMD EPYC).", "Our DFT code, r²SCAN DFPT Γ-point phonons, permittivity and Born charges with their ground state (20 atoms, 54 k-points, further k-points of its own for the field's response): 61 s on 16 vCPUs (AMD EPYC).", "pydefect, finite-size charge corrections, 25 runs: 1 to 3 s each on 4 vCPUs, summing to 56 s.", "Its runs, timed or not, include those on the perfect crystal, and any on an element, but not those behind its hull of competing phases."]}}